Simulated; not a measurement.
{"formula": "FePd2Pt3", "space_group": "Cmmm", "property": "electric field gradients and quadrupole couplings", "method": {"name": "r²SCAN", "program": "dft", "known_error": "In our tests on 74 crystals, none a known magnet or with a U, 83 quadrupole couplings lay typically 10% from the measured ones, but small ones can be far off, and in four salts with nearly degenerate d orbitals Fe's Mössbauer splittings were mostly 1.6 to 3 times too large."}, "notes": ["Spin–orbit coupling is left out, which can move the gradients at and beside Pt. In our tests it moved some heavy elements' by next to nothing, and Bi's in Bi₂Se₃ by over half.", "The gradients are those of the magnetic state, whose order, uneven filling of the orbitals or slight distortion can give a site a gradient or an asymmetry that the structure's symmetry forbids.", "The remaining notes are on the crystal's structure and ground state.", "r²SCAN can give a metal moments that are too large, or that the real one lacks, and can choose the wrong order."], "caution": "Some of these results are doubtful; see the notes after them.", "structure": {"cell": {"a": 3.904, "b": 11.79, "c": 7.694}, "sites": [["Fe", "4i", 0, 0.3395, 0], ["Pd", "2a", 0, 0, 0], ["Pd", "2d", 0, 0, 0.5], ["Pd", "4j", 0, 0.3312, 0.5], ["Pt", "4l", 0, 0.5, 0.2456], ["Pt", "8n", 0, 0.1698, 0.233]], "relaxed_in": "r²SCAN", "starting_structure": "a calculated one from the Alexandria database"}, "values": {"sites": null}, "ground_state": {"method": "r²SCAN", "program": "dft", "energy_above_hull_meV_per_atom": 0, "magnetic_order": "ferromagnetic"}, "notes_on_the_results": {"notes": ["The gradients are for atoms at rest. Vzz is the tensor's principal value of largest size, in 10²¹ V/m², and η its asymmetry. A site's number counts its element's sites in the structure's order. None is given as a value, since a gradient at Pt didn't settle.", "The gradient at Pt1 didn't settle, since its Vzz of about +2.00 changes by 0.69 on a coarser mesh of k-points.", "At Pt2, Vzz = +5.32 at 50° to its shortest bond (to Fe) and η = 0.40. A coarser mesh of k-points changes it by 11%.", "By Löwdin's projections, Pt2's d orbitals hold 9.02 electrons, and dxy + dx²−y² − (dxz + dyz)/2 − dz² is −0.07, with z along the axis of Vzz. These counts move charge from anions to cations, so they compare only between sites with like neighbours, and to about 0.03 electron. A positive imbalance makes Vzz more positive, but uneven p orbitals, which aren't counted, often outweigh it.", "Vzz at other sites: Fe −1.77, Pd1 −1.83 (with η = 0.92, so of unsure sign), Pd2 −1.23, Pd3 −0.66. Vzz at Pd2 and Pd3 is unsure, since it changes much with the k-points.", "At another element's site that isn't called unsure, a coarser mesh of k-points may change the gradient by up to a quarter, or by 0.04 × 10²¹ V/m² where it is small."]}, "run_times": {"this_property": ["r²SCAN single point with electric field gradients, 2 runs (12 atoms, spin-polarised, 800 eV cutoff): 1.8 min (540 k-points) and 2.5 min (1,080 k-points) on 16 vCPUs (AMD EPYC).", "r²SCAN single point (12 atoms, 600 k-points, spin-polarised): 73 s on 16 vCPUs (AMD EPYC).", "Together these used 87 vCPU-minutes."]}}